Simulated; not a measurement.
{"material": "amorphous SiO₂/largely crystalline HfO₂ with an oxide layer of 50% Sn and 50% Te", "family": "dipole layers between amorphous silica and largely crystalline hafnia", "design": {"dopant": "Sn", "codopant": "Te", "share": 50}, "added_cations_1e14_per_cm2": {"Sn": 3.63, "Te": 3.63}, "method": "Learned potentials made this structure. NEP89 quenched the two films, and PET-MAD relaxed them, and then, with every mass set to 25 u, melted the middle of the stack at 5000 K, held it at 3200 K for 4.5 ps, cooled it to 1400 K in 9 ps and then to 100 K, and relaxed it. r²SCAN at 500 eV (PAW, Γ point, dipole correction) then relaxed it for up to 12 steps, towards 0.12 eV/Å. Atoms tagged 0 stayed where the potentials put them, and those tagged 2 moved as one body. The undoped stacks' and crystalline oxides' values were calculated beforehand in the DFT code, with the same PAW files. A threshold shift is the vacuum step of a blank, which is the same stack with a layer of HfO₂, less this stack's.", "check_against_measurements": "This method missed its check: for six elements, differences between mean shifts were 0.32 V off, where 0.25 was allowed and predicting no change gives 0.44. That supports a large change's direction, and not its size. The other quantities are unchecked. No measured shift was compared for Sn. No measured shift was compared for Te.", "limits": "There is no silicon channel, gate metal or fixed charge, and the layer was put at the interface by hand. The potentials have no explicit long-range electrostatics. PET-MAD's energies favour large dipoles more than r²SCAN's do, so it probably exaggerates differences between layers. The slab's free faces can set its gap. The melt's height is fixed by an assumed volume for each oxide, which the added thickness mostly repeats.", "note": "This is one small glass. Its step scatters from glass to glass by 0.6 to 1.2 V, depending on the layer, so only the mean of many is a prediction. A state's shares are as the DFT code divides it among the atoms, and another division would give other shares.", "zero_of_the_shifts": "The blank only adds HfO₂ to HfO₂, which should shift nothing, yet its vacuum step lies 0.26 ± 0.05 V from that of the stack with no layer, for an unknown cause. So the zero of these shifts is unsure by about that much, and those from the blank were mostly more negative than the measured ones.", "threshold_shift_of_all_cells_V": {"mean": -0.39, "standard_error": 0.078, "cells": 126, "mean_from_the_stack_with_no_layer": -0.134}, "r2SCAN": {"vacuum_step_hafnia_less_silica_eV": -0.718, "slab_gap_eV": 3.674, "highest_filled_state_shares": {"Si": 0.0, "O": 0.95, "Hf": 0.04, "Te": 0.01, "Sn": 0.01}, "lowest_empty_state_shares": {"Si": 0.02, "O": 0.45, "Hf": 0.02, "Te": 0.47, "Sn": 0.05}, "threshold_shift_V": -0.53, "largest_force_left_eV_per_angstrom": 0.185, "dopants": {"Sn": {"effective_coordination_number": 5.44, "oxygen_bond_angstrom": 2.046, "share_of_its_oxygens_on_Si": 0.05, "share_of_its_oxygens_on_Hf": 0.62}, "Te": {"effective_coordination_number": 3.42, "oxygen_bond_angstrom": 1.936, "share_of_its_oxygens_on_Si": 0.21, "share_of_its_oxygens_on_Hf": 0.36}}, "Si_O_Si_bridges": 46, "oxygens_on_one_Si": 4, "O_O_bonds": 0}, "structure_from_the_learned_potentials": {"cell_angstrom": [10.5, 10.5, 30.0], "elements": "Si O O O O O O Si O Si O O Si O Si Si O O O O O O O Si O Si Si Si O Si O O Si O Si O O O Si Si O O O O O O Si Si O O O O O O Si Si O O O O O Si Si O O O O Si O Si O Si Hf O O Hf O O Hf Hf Hf O O Hf O O Hf O O O O O O Hf Hf O O Hf O O O O O O O O Hf O O Hf O O Hf Hf O O Hf O O O O O O Hf O Hf O O O Hf O O O Hf Hf Hf Hf O O O O O Hf Hf O Te Te O O O Sn Te O O O O O O O Sn Sn O O Sn Te O O O", "tags": "111010101010111010011001010101100011111010010110000111001101001101000001211112221112221121212212111211121112221221221211222121111212212121212222111111111111111111111111", "positions_angstrom": [[6.572, 4.054, 11.821], [2.315, 10.488, 11.367], [1.404, 5.97, 13.8], [4.388, 4.452, 6.324], [2.469, 8.073, 12.324], [7.135, 4.186, 6.257], [2.317, 2.482, 12.11], [8.097, 5.47, 6.632], [6.763, 2.542, 12.349], [2.338, 1.19, 6.068], [6.389, 1.252, 10.083], [5.652, 2.505, 7.701], [5.583, 7.399, 9.864], [6.997, 6.615, 10.077], [10.478, 5.508, 13.099], [0.326, 8.301, 8.693], [8.145, 8.377, 11.943], [5.387, 7.601, 8.301], [7.51, 8.94, 7.235], [6.73, 10.411, 12.473], [4.207, 5.917, 12.936], [2.685, 3.723, 8.036], [7.8, 0.941, 7.825], [1.474, 3.61, 11.308], [9.202, 10.196, 5.679], [6.138, 1.204, 11.695], [0.176, 9.542, 6.011], [3.966, 5.378, 11.406], [9.549, 5.746, 5.931], [3.155, 1.342, 11.333], [9.974, 6.56, 11.975], [5.148, 8.707, 6.04], [6.307, 1.23, 8.473], [0.181, 9.492, 7.625], [1.651, 9.046, 11.293], [5.046, 4.171, 11.231], [9.563, 8.057, 9.709], [4.304, 6.581, 10.393], [7.341, 5.211, 9.347], [5.132, 10.328, 6.296], [9.49, 5.36, 14.386], [1.743, 5.409, 6.096], [5.978, 4.854, 8.538], [2.468, 4.888, 11.097], [0.517, 6.892, 7.903], [3.414, 1.76, 9.776], [5.669, 6.278, 13.64], [0.481, 6.482, 6.329], [0.49, 7.967, 5.543], [2.345, 2.781, 5.61], [3.814, 0.568, 5.75], [5.761, 8.75, 10.742], [1.59, 8.56, 9.729], [0.254, 4.129, 12.251], [2.765, 4.144, 6.466], [6.256, 7.944, 6.971], [7.631, 4.206, 10.581], [5.982, 7.841, 13.222], [8.501, 5.274, 8.207], [4.564, 1.126, 12.052], [6.557, 0.323, 5.633], [7.849, 10.387, 6.564], [6.634, 8.83, 12.118], [0.124, 9.115, 11.827], [1.267, 0.123, 5.438], [1.11, 2.891, 9.862], [5.297, 0.058, 7.921], [2.272, 2.344, 8.781], [1.971, 1.234, 7.652], [5.749, 4.013, 7.147], [7.004, 6.656, 6.352], [9.552, 7.996, 11.342], [10.02, 2.19, 24.126], [4.676, 0.41, 20.749], [7.185, 3.838, 20.925], [0.491, 5.742, 20.427], [9.605, 5.634, 18.821], [3.622, 3.939, 24.553], [2.179, 7.437, 23.031], [4.77, 5.687, 24.119], [3.186, 4.051, 18.949], [7.19, 9.326, 19.063], [4.576, 7.389, 20.584], [10.018, 5.689, 24.135], [6.02, 5.688, 22.534], [6.062, 0.437, 24.5], [0.501, 2.177, 20.423], [1.942, 3.769, 20.698], [8.87, 7.44, 24.562], [0.374, 0.193, 16.53], [8.873, 0.446, 24.561], [1.914, 0.42, 20.932], [8.871, 3.938, 24.556], [4.768, 9.185, 24.125], [0.445, 9.126, 20.462], [0.769, 9.182, 22.55], [9.663, 9.121, 18.562], [8.459, 3.974, 19.342], [1.719, 9.204, 18.897], [0.813, 3.941, 24.499], [7.149, 7.41, 20.778], [4.445, 5.821, 18.487], [8.229, 0.805, 16.99], [3.297, 9.186, 22.737], [7.051, 7.376, 17.351], [1.072, 8.679, 14.807], [3.082, 7.472, 19.009], [8.549, 2.19, 22.737], [0.813, 0.439, 24.5], [7.435, 7.439, 23.028], [9.869, 0.362, 20.576], [3.621, 7.437, 24.552], [10.02, 9.189, 24.137], [5.702, 5.735, 20.465], [8.548, 9.191, 22.75], [3.294, 5.688, 22.736], [8.427, 0.466, 19.144], [0.776, 2.188, 22.544], [1.917, 5.733, 19.034], [7.206, 0.64, 20.836], [0.768, 5.692, 22.548], [3.3, 2.186, 22.743], [6.062, 3.944, 24.5], [5.692, 2.209, 20.433], [3.622, 0.435, 24.556], [5.724, 9.145, 20.419], [2.36, 7.625, 17.013], [4.652, 4.04, 20.537], [1.902, 7.506, 20.856], [7.436, 0.44, 23.033], [9.837, 7.448, 20.556], [8.547, 5.69, 22.747], [6.061, 7.434, 24.496], [8.267, 7.507, 18.919], [7.433, 3.941, 23.028], [3.187, 0.375, 19.306], [4.768, 2.188, 24.132], [9.903, 3.992, 20.768], [6.022, 2.194, 22.549], [7.02, 5.464, 18.983], [0.812, 7.44, 24.509], [6.022, 9.184, 22.543], [2.184, 3.937, 23.027], [2.185, 0.436, 23.029], [3.016, 0.313, 17.139], [3.911, 0.214, 15.477], [9.274, 1.1, 15.375], [1.581, 1.704, 18.777], [8.206, 4.622, 16.814], [9.521, 2.286, 18.948], [6.12, 5.7, 17.045], [2.409, 7.535, 14.209], [5.494, 3.842, 16.846], [5.538, 0.898, 16.022], [10.418, 2.581, 15.818], [2.774, 1.61, 14.977], [2.389, 3.67, 17.178], [4.313, 9.187, 18.901], [7.85, 2.372, 15.032], [6.739, 2.363, 16.686], [1.614, 1.93, 16.738], [5.502, 6.184, 15.201], [4.17, 2.149, 18.996], [0.699, 8.744, 17.001], [9.919, 5.335, 16.353], [9.758, 7.236, 16.647], [6.725, 5.222, 12.944], [6.992, 2.265, 18.747]]}, "structure_after_r2SCAN": {"cell_angstrom": [10.5, 10.5, 30.0], "elements": "Si O O O O O O Si O Si O O Si O Si Si O O O O O O O Si O Si Si Si O Si O O Si O Si O O O Si Si O O O O O O Si Si O O O O O O Si Si O O O O O Si Si O O O O Si O Si O Si Hf O O Hf O O Hf Hf Hf O O Hf O O Hf O O O O O O Hf Hf O O Hf O O O O O O O O Hf O O Hf O O Hf Hf O O Hf O O O O O O Hf O Hf O O O Hf O O O Hf Hf Hf Hf O O O O O Hf Hf O Te Te O O O Sn Te O O O O O O O Sn Sn O O Sn Te O O O", "tags": "111010101010111010011001010101100011111010010110000111001101001101000001211112221112221121212212111211121112221221221211222121111212212121212222111111111111111111111111", "positions_angstrom": [[6.6, 4.008, 11.767], [2.464, 10.362, 11.408], [1.492, 5.771, 13.689], [4.388, 4.452, 6.324], [2.445, 7.863, 12.16], [7.135, 4.186, 6.257], [2.179, 2.378, 12.067], [8.097, 5.47, 6.632], [6.795, 2.518, 12.329], [2.338, 1.19, 6.068], [6.401, 1.236, 10.075], [5.652, 2.505, 7.701], [5.575, 7.362, 9.851], [6.99, 6.586, 10.091], [10.508, 5.464, 13.013], [0.326, 8.301, 8.693], [8.17, 8.42, 11.916], [5.387, 7.601, 8.301], [7.51, 8.94, 7.235], [6.667, 10.381, 12.454], [4.218, 5.82, 12.8], [2.685, 3.723, 8.036], [7.8, 0.941, 7.825], [1.421, 3.542, 11.232], [9.202, 10.196, 5.679], [6.136, 1.202, 11.68], [0.176, 9.542, 6.011], [3.975, 5.276, 11.282], [9.549, 5.746, 5.931], [3.138, 1.3, 11.344], [10.014, 6.594, 11.964], [5.148, 8.707, 6.04], [6.307, 1.23, 8.473], [0.181, 9.492, 7.625], [1.702, 8.973, 11.254], [5.094, 4.104, 11.128], [9.566, 8.065, 9.701], [4.297, 6.508, 10.304], [7.348, 5.196, 9.343], [5.132, 10.328, 6.296], [9.542, 5.278, 14.302], [1.743, 5.409, 6.096], [5.978, 4.854, 8.538], [2.494, 4.748, 10.993], [0.517, 6.892, 7.903], [3.388, 1.75, 9.79], [5.65, 6.232, 13.51], [0.481, 6.482, 6.329], [0.49, 7.967, 5.543], [2.345, 2.781, 5.61], [3.814, 0.568, 5.75], [5.754, 8.728, 10.698], [1.61, 8.571, 9.67], [0.19, 4.123, 12.091], [2.765, 4.144, 6.466], [6.256, 7.944, 6.971], [7.67, 4.167, 10.541], [5.977, 7.792, 13.124], [8.501, 5.274, 8.207], [4.572, 1.204, 12.036], [6.557, 0.323, 5.633], [7.849, 10.387, 6.564], [6.641, 8.812, 12.059], [0.171, 9.146, 11.771], [1.267, 0.123, 5.438], [1.055, 2.842, 9.787], [5.297, 0.058, 7.921], [2.272, 2.344, 8.781], [1.971, 1.234, 7.652], [5.749, 4.013, 7.147], [7.004, 6.656, 6.352], [9.586, 8.023, 11.336], [10.377, 1.904, 23.616], [5.026, 0.131, 20.249], [7.512, 3.564, 20.419], [0.881, 5.39, 19.92], [10.126, 5.102, 18.253], [3.979, 3.653, 24.043], [2.537, 7.151, 22.521], [5.128, 5.401, 23.609], [3.529, 3.74, 18.482], [7.508, 9.022, 18.479], [4.919, 7.106, 20.086], [10.376, 5.403, 23.624], [6.377, 5.402, 22.024], [6.419, 0.151, 23.99], [0.849, 1.872, 19.932], [2.282, 3.519, 20.214], [9.228, 7.154, 24.051], [0.786, 0.01, 16.138], [9.231, 0.16, 24.051], [2.258, 0.131, 20.416], [9.229, 3.652, 24.046], [5.126, 8.898, 23.614], [0.778, 8.834, 19.976], [1.127, 8.896, 22.039], [9.984, 8.964, 18.069], [8.801, 3.631, 18.84], [2.057, 8.921, 18.4], [1.17, 3.655, 23.989], [7.499, 7.174, 20.289], [4.808, 5.552, 18.022], [8.667, 0.602, 16.461], [3.655, 8.9, 22.227], [7.511, 7.011, 16.688], [1.071, 8.401, 14.517], [3.433, 7.201, 18.549], [8.906, 1.904, 22.227], [1.171, 0.153, 23.989], [7.792, 7.153, 22.517], [10.207, 0.065, 20.097], [3.979, 7.151, 24.042], [10.378, 8.902, 23.626], [6.091, 5.471, 19.982], [8.906, 8.905, 22.24], [3.651, 5.402, 22.226], [8.782, 0.195, 18.621], [1.134, 1.902, 22.034], [2.309, 5.454, 18.528], [7.544, 0.316, 20.303], [1.125, 5.406, 22.037], [3.658, 1.9, 22.232], [6.42, 3.658, 23.989], [6.057, 1.934, 19.921], [3.98, 0.149, 24.045], [6.092, 8.874, 19.914], [2.606, 7.379, 16.465], [5.015, 3.782, 20.018], [2.25, 7.23, 20.352], [7.794, 0.154, 22.523], [10.205, 7.107, 19.864], [8.904, 5.404, 22.236], [6.419, 7.148, 23.985], [8.611, 7.298, 18.319], [7.79, 3.654, 22.517], [3.56, 0.115, 18.81], [5.126, 1.901, 23.622], [10.241, 3.683, 20.302], [6.38, 1.908, 22.039], [7.45, 5.278, 18.507], [1.17, 7.154, 23.999], [6.38, 8.897, 22.032], [2.541, 3.651, 22.516], [2.543, 0.15, 22.518], [3.473, 0.077, 16.662], [4.414, -0.005, 15.024], [9.762, 0.853, 14.866], [2.001, 1.53, 18.291], [8.691, 4.01, 16.581], [9.894, 1.961, 18.482], [6.342, 5.476, 16.638], [2.528, 7.327, 14.073], [5.944, 3.612, 16.238], [5.965, 0.826, 15.533], [10.901, 2.337, 15.266], [3.195, 1.302, 14.486], [2.864, 3.418, 16.651], [4.66, 8.9, 18.409], [8.373, 2.108, 14.45], [7.308, 2.238, 16.128], [2.071, 1.685, 16.218], [5.372, 6.169, 15.056], [4.558, 1.877, 18.51], [0.963, 8.546, 16.597], [10.319, 5.001, 16.146], [10.11, 6.915, 16.561], [6.742, 5.184, 12.881], [7.356, 1.997, 18.234]]}, "run_times": ["melt and quench of 2 cells with the learned potential PET-MAD, 64 runs (168 atoms): 2,907 to 5,144 s each on 4 vCPUs (AMD EPYC).", "r²SCAN relaxation, 128 runs (168 atoms): 144 to 926 s each on 16 vCPUs (AMD EPYC, Intel Xeon).", "HSE06 single point, 4 runs (168 atoms): 432 to 620 s each on 16 vCPUs (AMD EPYC)."]}